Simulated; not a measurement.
{"formula": "W3Se2S4", "space_group": "P3m1", "property": "surface energy and band edges", "of": {"face": "(0 0 0 1)", "terminations": ["S, with W at 1.55 Å, S at 3.10 Å, S at 6.21 Å, W at 7.76 Å, S at 9.31 Å and Se at 12.49 Å beneath it as cut", "Se, with W at 1.70 Å, Se at 3.40 Å and S at 6.58 Å beneath it as cut"]}, "method": {"name": "r²SCAN+rVV10 on a slab, with HSE06 for the band edges that are marked so", "program": "dft", "known_error": "In our tests on ten faces, ionisation energies were on average 0.4 eV off in HSE06 and 0.8 in r²SCAN, and up to 1.1 and 1.7 too low (MgO), and seven faces' affinities 0.3 and 0.4 eV off on average, and up to 0.9 and 1.2; the surface energy is untested."}, "notes": ["Layers, chains or molecules can stay where they began, with forces under the limit, so the outer atoms' moves are unsure.", "The cut breaks no bond between nearest neighbours.", "The slab's two sides differ, so its energy and stress are their means, and any pair of numbers is in the order of the terminations.", "The slab is bare and stoichiometric. A learned potential (PET-OMat) chose its cut, and r²SCAN+rVV10 relaxed it from the crystal's own positions, with its middle held. A reconstruction may have been missed.", "The remaining notes are on the crystal's structure and ground state.", "With spin–orbit coupling a gap in r²SCAN+rVV10 is usually too narrow, so it needn't be nearer the real one than the gap without."], "caution": "The crystal's structure or ground state is in some doubt; see the notes after the results.", "values": {"mean_surface_energy_J_per_m2": 0.13, "cleavage_energy_meV_per_A2": 16.5, "ionisation_energy_eV": [5.31, 5.21], "electron_affinity_eV": [4.26, 4.16], "ionisation_energy_hse06_eV": [5.44, 5.35], "electron_affinity_hse06_eV": [4.07, 3.98], "mean_tensile_surface_stress_averaged_over_directions_N_per_m": 0.0, "outer_atoms_move_out_from_slab_middle_A": [{"S": 0.0}, {"Se": 0.0}]}, "structure": {"cell": {"a": 3.21, "c": 19.662}, "sites": [["W", "1a", 0, 0, 0], ["W", "1a", 0, 0, 0.3569], ["W", "1b", "1/3", "2/3", 0.6729], ["Se", "1b", "1/3", "2/3", 0.0864], ["Se", "1b", "1/3", "2/3", 0.9136], ["S", "1a", 0, 0, 0.5941], ["S", "1a", 0, 0, 0.7517], ["S", "1b", "1/3", "2/3", 0.2781], ["S", "1b", "1/3", "2/3", 0.4357]], "relaxed_in": "r²SCAN+rVV10", "starting_structure": "a calculated one from the Alexandria database", "slab": {"atoms": 18, "thickness_A": 39.3, "surface_cell": {"a": 3.21, "b": 3.21, "gamma": 120.0}}}, "ground_state": {"method": "r²SCAN+rVV10", "program": "dft", "energy_above_hull_meV_per_atom": 20, "magnetic_order": "none"}, "notes_on_the_results": {"notes": ["The values leave out spin–orbit coupling, which takes the crystal's gap from 1.05 to 0.82 eV, and can move both band edges.", "Another cut of this face gives 0.19 J/m², as the mean of its two sides.", "The remaining notes are on the crystal's structure and ground state.", "At its size, the gap in r²SCAN+rVV10 is typically 20 to 40% too narrow, by our tests, and can be under half the real one."]}, "run_times": {"this_property": ["The learned potential PET-OMat, first guess at the structure, which DFT may not use (9 atoms): 13 s on 4 vCPUs (Intel Xeon).", "The learned potential PET-OMat, screening and relaxations of candidate slabs (at most 128 atoms, 15 faces): 3.8 min on 16 vCPUs (Intel Xeon).", "r²SCAN+rVV10 single point, 8 runs: from 7 s (9 atoms, 98 k-points) to 19 s (18 atoms, 49 k-points, cell with vacuum) on 4 vCPUs (Intel Xeon), summing to 92 s.", "r²SCAN+rVV10 relaxation in a fixed cell, 2 runs (9 atoms, 25 k-points, cell with vacuum, 2 steps): 9 s each on 4 vCPUs (Intel Xeon).", "r²SCAN+rVV10 relaxation in a fixed cell, 2 runs (18 atoms, 25 k-points, cell with vacuum, 2 steps): 10 to 13 s each on 16 vCPUs (Intel Xeon).", "r²SCAN+rVV10 single point with band energies, 2 runs (18 atoms, 49 k-points, bands at 19 k-points, cell with vacuum): 10 to 15 s each on 16 vCPUs (Intel Xeon).", "r²SCAN+rVV10 single point with band energies, 2 runs (9 atoms, bands at 1 k-point): 8 s (98 k-points) and 9 s (144 k-points) on 4 vCPUs (Intel Xeon).", "HSE06 single point with band energies (9 atoms, 144 k-points, bands at 3 k-points): 53 s on 16 vCPUs (AMD EPYC).", "HSE06 single point, 2 runs (9 atoms, 16 k-points, cell with vacuum): 12 to 20 s each on 16 vCPUs (Intel Xeon).", "Together these used 1.8 vCPU-hours.", "These runs were for 2 cuts of its faces together."]}}